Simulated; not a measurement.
{"formula": "K2GeO2", "space_group": "P-1", "property": "relaxed structure and formation energy", "method": {"name": "r²SCAN", "program": "dft", "known_error": "On oxides and halides in our tests, it missed measured formation enthalpies by 0.07 eV per atom and volumes by 1% on average. Its competing phases and elements may have used any of our builds. Put on one zero, their energies agreed within 0.13 meV per atom in nine of ten, but about one magnetic run in fifty ended in another state."}, "notes": ["A learned potential took the relaxation's first steps, and DFT finished it. No distortion of lower symmetry was looked for, except any that an order of spins or orbitals brings, so the crystal may be unstable against one.", "The hull is built from a list of measured and predicted phases of these elements, in the same method. Most of those were relaxed by a learned potential and then loosely by DFT, which in a few left the potential's cell as it was.", "A label such as K1 counts that element's sites, in the structure's order.", "The formation energy is relative to bcc K, diamond Ge and O₂ molecules.", "Our list of phases has no other structure of this formula, so none was compared.", "The gap in r²SCAN is typically 20 to 30% too narrow, by our tests."], "values": {"formation_energy_eV_per_atom": -1.59, "energy_above_hull_meV_per_atom": 51, "cohesive_energy_eV_per_atom": 3.84, "band_gap_eV": 2.13, "gap_is_direct": true, "least_direct_gap_eV": 2.13, "density_g_per_cm3": 3.06, "volume_Å3_per_atom": 19.87, "magnetic_order": "none", "dimensions_of_bonding": 3, "is_polar": false, "nearest_neighbours_Å": {"Ge–O": 1.79, "K–O": 2.66}, "neighbours": {"K1": "3 O (1 at 2.73, 1 at 2.74 and 1 at 2.76 Å) [KO₃, with angles of 63, 97 and 99°]", "K2 and K3": "5 O at 2.66 to 2.89 Å", "K4": "5 O (4 at 2.71 to 2.81 and 1 at 3.52 Å), 5 Ge at 3.48 to 3.60 Å and 2 K at 3.48 and 3.54 Å [1 more O at 4.14 Å]", "Ge1 and Ge2": "3 O at 1.79 to 1.95 Å [GeO₃ trigonal pyramid]", "O1": "2 Ge at 1.92 and 1.95 Å (95° apart) and 4 K at 2.71 to 2.89 Å", "O2 and O3": "1 Ge at 1.79 to 1.80 Å and 5 K at 2.67 to 2.81 Å", "O4": "2 Ge at 1.92 and 1.95 Å (95° apart) and 4 K (3 at 2.66 to 2.76 and 1 at 3.52 Å)"}, "shortest_distances_of_other_pairs_Å": {"Ge–Ge": 2.85, "K–Ge": 3.3, "K–K": 3.34}, "lowest_mixture_of_other_formulas": [{"formula": "K6Ge2O7", "space_group": "P2_1/c", "share_of_atoms": 0.857, "formation_energy_eV_per_atom": -1.876, "structure_is_from": "the Materials Project"}, {"formula": "KGe", "space_group": "P-43n", "share_of_atoms": 0.114, "formation_energy_eV_per_atom": -0.29, "structure_is_from": "the Materials Project"}, {"formula": "Ge", "share_of_atoms": 0.029}], "energy_above_that_mixture_meV_per_atom": 51}, "structure": {"cell": {"a": 6.84, "b": 7.122, "c": 9.791, "alpha": 74.93, "beta": 72.36, "gamma": 61.99}, "sites": [["K", "2i", 0.0044, 0.2414, 0.0243], ["K", "2i", 0.025, 0.5316, 0.6802], ["K", "2i", 0.4598, 0.4252, 0.3663], ["K", "2i", 0.486, 0.9588, 0.2943], ["Ge", "2i", 0.0621, 0.0485, 0.6083], ["Ge", "2i", 0.4846, 0.6894, 0.0351], ["O", "2i", 0.1863, 0.8219, 0.4883], ["O", "2i", 0.2161, 0.2063, 0.5175], ["O", "2i", 0.3109, 0.398, 0.8555], ["O", "2i", 0.346, 0.4889, 0.1154]], "relaxed_in": "r²SCAN", "before_relaxation": {"source": "a guess, made by putting other elements into another crystal's structure, and relaxing or resizing it with learned potentials", "space_group": "P-1", "cell": {"a": 6.838, "b": 7.197, "c": 9.676, "alpha": 75.26, "beta": 72.45, "gamma": 62.42}, "sites": [["K", "2i", 0.007, 0.2372, 0.0286], ["K", "2i", 0.0207, 0.5293, 0.681], ["K", "2i", 0.4624, 0.4238, 0.3645], ["K", "2i", 0.4868, 0.9505, 0.2981], ["Ge", "2i", 0.058, 0.0526, 0.6099], ["Ge", "2i", 0.4993, 0.6864, 0.0261], ["O", "2i", 0.1835, 0.8231, 0.4927], ["O", "2i", 0.2154, 0.2064, 0.5183], ["O", "2i", 0.3052, 0.3984, 0.8573], ["O", "2i", 0.3364, 0.5109, 0.113]]}}, "notes_on_the_results": {"notes": ["Through its 3 O, each Ge shares an edge with 1 Ge. That count leaves out K.", "No moments survive from a start with parallel spins.", "The band gap is direct, at the zone-boundary point k = (0.5, 0, 0.5). Here k is in the reciprocal axes of the conventional cell."]}, "run_times": {"relaxation_and_ground_state": ["The learned potential PET-MAD, first guess at the structure, which DFT may not use (20 atoms): 13 s on 4 vCPUs (Intel Xeon).", "r²SCAN single point, 2 runs (20 atoms): 13 s (32 k-points, spin-polarised) and 23 s (120 k-points) on 16 vCPUs (Intel Xeon).", "r²SCAN relaxation (20 atoms, 32 k-points, 6 steps): 17 s on 16 vCPUs (Intel Xeon).", "r²SCAN single point with band energies, 3 runs (20 atoms, 32 k-points): from 8 s (bands at 24 k-points) to 19 s (bands at 104 k-points) on 16 vCPUs (Intel Xeon), summing to 38 s.", "Together these used 25 vCPU-minutes."]}}